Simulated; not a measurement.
{"formula": "RbAuBrCl2", "space_group": "C2/m", "property": "Bader charges", "method": {"name": "r²SCAN+rVV10, with Bader's analysis of the density", "program": "our DFT code", "known_error": "In our tests on over 100 crystals, our DFT code's and VASP's mean charges of an element differed by 0.01 e in the median, and by about 0.3 e at most, in perchlorates, where our DFT code's match a calculation with all the electrons."}, "notes": ["Sites are numbered by element in the order of the structure's list, and are given only where an element's atoms differ by 0.05 e or more.", "A Bader charge is not an oxidation state: in a salt it's usually smaller, and in an alloy it also counts how the atoms share the space.", "Our own script averages the atoms' charges, and gives any maximum of the density on a bond between two like atoms of a non-metal or metalloid to those atoms.", "The values leave out spin–orbit coupling."], "caution": "The crystal's structure or ground state is in some doubt; see the notes after the results.", "structure": {"cell": {"a": 12.318, "b": 7.006, "c": 7.819, "beta": 117.89}, "sites": [["Rb", "4i", 0.2274, 0, 0.7112], ["Au", "2a", 0, 0, 0], ["Au", "2d", 0, 0.5, 0.5], ["Br", "4i", 0.223, 0, 0.1486], ["Cl", "8j", 0.0335, 0.2647, 0.3179]], "relaxed_in": "r²SCAN+rVV10", "starting_structure": "a calculated one, made by putting other elements into a structure from the Materials Project or the Crystallography Open Database and relaxing it with the learned potential PET-OMat"}, "values": {"mean_charges_e": {"Rb": 0.88, "Au": 0.54, "Br": -0.47, "Cl": -0.47}, "charges_of_unlike_sites_e": {"Au1": 0.34, "Au2": 0.74}, "mean_basin_volumes_Å3": {"Rb": 28.7, "Au": 21.8, "Br": 36.9, "Cl": 29.5}}, "ground_state": {"method": "r²SCAN+rVV10", "program": "our DFT code", "energy_above_hull_meV_per_atom": 10, "magnetic_order": "none"}, "repeats": [{"of": "Bader's analysis", "report": ["The program critic2 divided VASP's r²SCAN+rVV10 density of our DFT code's structure among the atoms by Bader's method.", "Bader charges, in e, as each element's mean: Rb +0.88, Au +0.53, Br −0.47 and Cl −0.47.", "Where an element's atoms differ, their charges by site are: Au1 +0.33 and Au2 +0.73."]}], "notes_on_the_results": {"notes": ["The remaining notes are on the crystal's structure and ground state.", "In our tests on compounds of Rh, Ir, Pd, Pt or Au with oxygen or a halogen, so narrow a gap in r²SCAN+rVV10 was typically 45 to 65% narrower than HSE06's, which may itself be too wide."]}, "run_times": {"this_property": ["Our DFT code, r²SCAN+rVV10 single point with Bader charges (10 atoms, 135 k-points): 14 s on 16 vCPUs (Intel Xeon)."]}}